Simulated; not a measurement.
{"material": "amorphous Sn₀.₆Ta₀.₄O₂.₂ on 4H-SiC", "family": "amorphous insulators on GaN and silicon carbide", "design": {"channel": "4H-SiC", "host": "Sn", "guest": "Ta", "share": 0.4, "nitrogen": 0}, "what": "one cell of amorphous Sn₀.₆Ta₀.₄O₂.₂", "formula": "Sn21Ta14O77", "method": "Quenched from the melt with the learned potential PET-MAD, which also gave the vibrations, and relaxed with its cell in r²SCAN (our DFT code). The gap with vibrations is from one snapshot, so its difference from the gap at rest is noisy. A gap is at Γ. It passes over one filled level for every 20 anions, and up to as many empty ones that are spread over fewer than ten atoms. The optical permittivity is from r²SCAN in VASP.", "check_against_measurements": {"summary": "Barriers for holes were compared with 18 photoemission values from three groups, mostly of simple oxides on GaN. A change of insulator within one group's values was 0.63 eV off, against 1.03 eV for predicting no change, but among the metal oxides alone it was hardly better than predicting no change. Barriers for electrons failed the same check (1.6 eV off, no better than no change), and oxynitrides, the interface's own dipole and the other properties are unchecked.", "properties": {"barrier for holes": {"bar": "missed, with an error in a change of 0.63 eV, where 0.5 was allowed and predicting no change gives 1.03", "least_change_taken_as_resolved": "0.65 eV"}}, "failed": {"barrier for electrons": "an error in a change of 1.63 eV, against a bar of 0.50 and 1.60 for predicting no change"}}, "known_limit": "Against 12 measured cases on GaN and SiC, ten of this method's conduction edges were within about 0.8 eV, as often high as low. MgO's was about 3 eV too low, and that of an oxide of Al and Ti 1.5 eV too high. So a change in the barrier for electrons between insulators was no better than predicting none.", "caveats": ["By our own rule, a cell is partly crystallised if its cations' strongest Bragg peak is over half a perfect crystal's. Glassy ones have 0.15 to 0.4 of it, and some lie between.", "The hybrid's gaps of these glasses can miss those of real films by about 2 eV either way. Silica's is 9.9 eV against a measured 8.9 (Afanas'ev and Stesmans, 2000), and MgO's barriers on GaN are 2.3 eV for holes and 0.1 for electrons, against a measured 1.2 and 2.8 (Supardan and colleagues, 2019)."], "quench_ps": 14.1, "partly_crystallised": false, "density_g_cm3": 6.237, "optical_permittivity_zz": 3.765, "gap_ev": {"r2scan": 2.861, "hse06": 3.91, "dielectric_dependent_pbe0": 4.806, "dielectric_dependent_pbe0_with_vibrations": 4.631}, "cations": {"Sn": {"anions_around": 5.333, "median_bond_angstrom": 2.026}, "Ta": {"anions_around": 5.357, "median_bond_angstrom": 1.926}}, "largest_force_left_ev_angstrom": 0.052, "structure_from_learned_potential": {"lattice_angstrom": [[11.869, 0.0, 0.0], [0.0, 11.869, 0.0], [0.0, 0.0, 11.869]], "sites_fractional": [["O", 0.3211, 0.5649, 0.2997], ["O", 0.7992, 0.7888, 0.945], ["O", 0.0365, 0.9781, 0.6838], ["Ta", 0.9282, 0.8689, 0.9909], ["Sn", 0.2291, 0.1215, 0.4297], ["O", 0.8376, 0.5719, 0.7572], ["O", 0.3485, 0.7429, 0.4511], ["Sn", 0.3729, 0.7339, 0.9385], ["Sn", 0.8328, 0.1329, 0.1561], ["O", 0.5948, 0.9282, 0.3626], ["Sn", 0.0561, 0.3248, 0.2445], ["O", 0.5328, 0.4667, 0.8109], ["O", 0.4152, 0.79, 0.2336], ["Sn", 0.1704, 0.148, 0.1254], ["Sn", 0.2575, 0.4944, 0.7469], ["Sn", 0.8118, 0.2605, 0.6908], ["O", 0.3654, 0.0391, 0.7817], ["O", 0.3411, 0.6503, 0.7902], ["Sn", 0.6358, 0.8194, 0.9047], ["O", 0.6602, 0.5415, 0.6189], ["O", 0.0029, 0.1874, 0.1437], ["O", 0.1478, 0.6497, 0.4591], ["Ta", 0.5615, 0.3124, 0.7933], ["Ta", 0.439, 0.6687, 0.3234], ["O", 0.0303, 0.8509, 0.463], ["O", 0.6029, 0.1703, 0.416], ["O", 0.9168, 0.2934, 0.3403], ["Sn", 0.7513, 0.9052, 0.249], ["O", 0.6441, 0.4517, 0.1349], ["O", 0.3272, 0.6122, 0.0377], ["O", 0.5849, 0.2697, 0.9539], ["O", 0.9457, 0.425, 0.1623], ["O", 0.1475, 0.5423, 0.1424], ["O", 0.8627, 0.9556, 0.1163], ["O", 0.0598, 0.981, 0.9488], ["Ta", 0.1816, 0.8098, 0.4396], ["Ta", 0.288, 0.8953, 0.1995], ["O", 0.4858, 0.8222, 0.6187], ["O", 0.1982, 0.7733, 0.2808], ["O", 0.211, 0.3462, 0.6928], ["O", 0.8075, 0.1671, 0.9957], ["Sn", 0.9212, 0.1559, 0.438], ["O", 0.5394, 0.716, 0.0053], ["O", 0.2435, 0.9563, 0.3941], ["O", 0.6297, 0.7027, 0.7829], ["O", 0.1816, 0.326, 0.1158], ["O", 0.3948, 0.0066, 0.2162], ["Ta", 0.9745, 0.6243, 0.8121], ["O", 0.332, 0.5411, 0.6027], ["O", 0.9862, 0.7623, 0.0869], ["O", 0.9814, 0.734, 0.6626], ["O", 0.1281, 0.4273, 0.3548], ["O", 0.4169, 0.3981, 0.0851], ["O", 0.7186, 0.3805, 0.7712], ["O", 0.4603, 0.848, 0.8508], ["Sn", 0.5324, 0.0764, 0.2861], ["Sn", 0.6313, 0.8196, 0.4854], ["O", 0.7484, 0.8214, 0.6016], ["Sn", 0.278, 0.2031, 0.7349], ["O", 0.5585, 0.6801, 0.4354], ["O", 0.0075, 0.6265, 0.2824], ["Ta", 0.1534, 0.5769, 0.3192], ["O", 0.164, 0.1197, 0.8207], ["O", 0.5429, 0.6067, 0.2175], ["O", 0.3959, 0.1491, 0.3904], ["O", 0.2323, 0.8467, 0.8323], ["O", 0.1757, 0.1978, 0.2892], ["O", 0.6938, 0.5689, 0.9539], ["O", 0.7864, 0.815, 0.3856], ["O", 0.2244, 0.8091, 0.6077], ["Sn", 0.973, 0.5959, 0.1221], ["Ta", 0.6775, 0.5535, 0.7963], ["Sn", 0.9969, 0.0758, 0.8118], ["Ta", 0.2699, 0.4652, 0.0588], ["O", 0.1046, 0.5656, 0.752], ["O", 0.4128, 0.2623, 0.8095], ["Sn", 0.2406, 0.9892, 0.9169], ["Ta", 0.4927, 0.1778, 0.5244], ["O", 0.7202, 0.4543, 0.3777], ["Sn", 0.7172, 0.071, 0.8983], ["O", 0.677, 0.176, 0.771], ["Sn", 0.7902, 0.4169, 0.2315], ["O", 0.675, 0.0459, 0.1962], ["O", 0.3054, 0.8635, 0.0372], ["O", 0.8619, 0.0584, 0.3135], ["Sn", 0.8914, 0.7776, 0.5233], ["O", 0.0766, 0.1401, 0.4952], ["O", 0.8691, 0.6156, 0.4924], ["Sn", 0.3635, 0.7015, 0.6174], ["O", 0.0128, 0.7758, 0.8646], ["O", 0.9723, 0.5658, 0.9563], ["O", 0.6336, 0.9548, 0.7751], ["O", 0.7297, 0.2691, 0.1833], ["O", 0.1617, 0.9855, 0.1693], ["O", 0.6323, 0.9632, 0.9898], ["O", 0.803, 0.5833, 0.1648], ["Ta", 0.4866, 0.9477, 0.7251], ["O", 0.5388, 0.2912, 0.6253], ["O", 0.5056, 0.2122, 0.1913], ["O", 0.2443, 0.4425, 0.9096], ["Ta", 0.6529, 0.6312, 0.107], ["Ta", 0.557, 0.3226, 0.099], ["Sn", 0.1023, 0.8351, 0.7248], ["O", 0.8242, 0.1444, 0.5695], ["O", 0.9426, 0.227, 0.784], ["O", 0.6936, 0.7752, 0.1583], ["O", 0.2851, 0.1163, 0.0124], ["O", 0.3191, 0.1637, 0.5759], ["O", 0.8611, 0.9855, 0.8616], ["O", 0.8529, 0.3805, 0.5792], ["O", 0.5191, 0.0425, 0.5959], ["Ta", 0.7712, 0.4998, 0.5201]]}, "structure_after_r2scan": {"lattice_angstrom": [[11.44, 0.11, 0.085], [0.11, 12.169, 0.124], [0.085, 0.124, 11.972]], "sites_fractional": [["O", 0.3185, 0.572, 0.3081], ["O", 0.8011, 0.7825, 0.9528], ["O", 0.0477, 0.9804, 0.6886], ["Ta", 0.9339, 0.8633, 0.9945], ["Sn", 0.2237, 0.1261, 0.4363], ["O", 0.8397, 0.5631, 0.7612], ["O", 0.351, 0.7448, 0.4501], ["Sn", 0.365, 0.7364, 0.9289], ["Sn", 0.8351, 0.1283, 0.1575], ["O", 0.589, 0.9298, 0.3582], ["Sn", 0.0614, 0.3269, 0.2428], ["O", 0.5212, 0.4624, 0.8053], ["O", 0.4204, 0.7912, 0.2314], ["Sn", 0.1763, 0.1491, 0.1268], ["Sn", 0.2707, 0.4961, 0.7483], ["Sn", 0.8083, 0.2619, 0.6894], ["O", 0.3675, 0.0349, 0.7784], ["O", 0.347, 0.6513, 0.7849], ["Sn", 0.6362, 0.8158, 0.9024], ["O", 0.6535, 0.5412, 0.6197], ["O", 0.0041, 0.1934, 0.142], ["O", 0.1422, 0.6561, 0.4572], ["Ta", 0.5572, 0.3101, 0.7969], ["Ta", 0.442, 0.6711, 0.3217], ["O", 0.0259, 0.8547, 0.4686], ["O", 0.6065, 0.172, 0.4123], ["O", 0.9109, 0.3035, 0.3371], ["Sn", 0.7395, 0.8952, 0.2389], ["O", 0.6484, 0.4506, 0.1389], ["O", 0.3137, 0.6163, 0.0267], ["O", 0.5843, 0.276, 0.9571], ["O", 0.9486, 0.4268, 0.1595], ["O", 0.1512, 0.5359, 0.1524], ["O", 0.8651, 0.9465, 0.1204], ["O", 0.0627, 0.9761, 0.9491], ["Ta", 0.1842, 0.8172, 0.4401], ["Ta", 0.2928, 0.8978, 0.1878], ["O", 0.4889, 0.8229, 0.6116], ["O", 0.1991, 0.7966, 0.2825], ["O", 0.2116, 0.3571, 0.6933], ["O", 0.8093, 0.1525, 0.9968], ["Sn", 0.9088, 0.1677, 0.4361], ["O", 0.5349, 0.7143, 0.0011], ["O", 0.2372, 0.9645, 0.4291], ["O", 0.6355, 0.6988, 0.784], ["O", 0.1899, 0.3255, 0.1153], ["O", 0.3948, 0.007, 0.2196], ["Ta", 0.9761, 0.6258, 0.813], ["O", 0.344, 0.5421, 0.6017], ["O", 0.9985, 0.758, 0.0872], ["O", 0.9747, 0.7362, 0.6679], ["O", 0.1238, 0.4228, 0.3618], ["O", 0.4239, 0.4088, 0.0904], ["O", 0.7176, 0.3785, 0.7726], ["O", 0.4637, 0.8429, 0.8416], ["Sn", 0.5299, 0.0816, 0.2884], ["Sn", 0.6281, 0.8216, 0.4788], ["O", 0.7449, 0.8215, 0.5953], ["Sn", 0.2693, 0.2118, 0.7335], ["O", 0.5686, 0.6805, 0.4269], ["O", 0.0039, 0.6263, 0.2823], ["Ta", 0.1484, 0.5701, 0.3307], ["O", 0.1617, 0.1244, 0.8252], ["O", 0.5335, 0.5997, 0.2103], ["O", 0.3955, 0.1474, 0.3946], ["O", 0.2357, 0.8468, 0.8343], ["O", 0.1776, 0.1973, 0.2897], ["O", 0.6845, 0.5583, 0.952], ["O", 0.7869, 0.8153, 0.3789], ["O", 0.2238, 0.8002, 0.6105], ["Sn", 0.9775, 0.5951, 0.1222], ["Ta", 0.6728, 0.5493, 0.7953], ["Sn", 0.9939, 0.071, 0.814], ["Ta", 0.2737, 0.4672, 0.0563], ["O", 0.113, 0.5716, 0.7536], ["O", 0.4069, 0.2544, 0.8145], ["Sn", 0.2466, 0.9915, 0.911], ["Ta", 0.4962, 0.1776, 0.5268], ["O", 0.7164, 0.4587, 0.3766], ["Sn", 0.712, 0.0642, 0.9017], ["O", 0.6747, 0.1757, 0.78], ["Sn", 0.7916, 0.413, 0.2344], ["O", 0.6742, 0.0442, 0.1939], ["O", 0.3117, 0.8678, 0.0308], ["O", 0.8672, 0.0696, 0.3149], ["Sn", 0.8912, 0.7704, 0.5207], ["O", 0.0674, 0.158, 0.4985], ["O", 0.8704, 0.6127, 0.4943], ["Sn", 0.3688, 0.6994, 0.6153], ["O", 0.0153, 0.7734, 0.866], ["O", 0.9797, 0.5692, 0.9578], ["O", 0.6386, 0.9551, 0.7736], ["O", 0.7307, 0.2685, 0.1802], ["O", 0.1607, 0.9914, 0.1739], ["O", 0.6243, 0.9546, 0.989], ["O", 0.8031, 0.5844, 0.1604], ["Ta", 0.4904, 0.9451, 0.7183], ["O", 0.5423, 0.2844, 0.6288], ["O", 0.4997, 0.2123, 0.1884], ["O", 0.2547, 0.4401, 0.9082], ["Ta", 0.6494, 0.6266, 0.1024], ["Ta", 0.5651, 0.321, 0.1029], ["Sn", 0.1013, 0.8333, 0.7261], ["O", 0.8096, 0.1525, 0.5686], ["O", 0.9423, 0.2194, 0.7785], ["O", 0.6818, 0.7687, 0.1576], ["O", 0.2902, 0.1099, 0.0113], ["O", 0.3177, 0.1719, 0.5784], ["O", 0.8591, 0.9774, 0.8632], ["O", 0.8484, 0.3795, 0.5751], ["O", 0.5252, 0.0408, 0.5905], ["Ta", 0.767, 0.5006, 0.518]]}, "run_times": ["r²SCAN and HSE06 on the channel's crystal in our DFT code (8 atoms): 8 s on 16 vCPUs (Intel Xeon).", "melt, quench and vibrations of the glass with PET-MAD, 6 runs (112 atoms): 1,865 to 2,452 s each on 4 vCPUs (AMD EPYC).", "r²SCAN relaxation of the glass in our DFT code, 6 runs (112 atoms): 153 to 952 s each on 16 vCPUs (AMD EPYC, Intel Xeon).", "levels of the glass in our DFT code, once with HSE06 and twice with dielectric-dependent PBE0, 6 runs (112 atoms): 381 to 1,181 s each on 16 vCPUs (AMD EPYC, Intel Xeon).", "melt and quench of the insulator on the channel with PET-MAD, 10 runs (276 atoms): 595 to 3,825 s each on 16 vCPUs (AMD EPYC, Intel Xeon).", "r²SCAN relaxation of the stack in our DFT code, 10 runs (372 atoms): 335 to 848 s each on 16 vCPUs (Intel Xeon)."]}